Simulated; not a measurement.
{"formula": "Ag2Mo3Te3O16", "space_group": "C2", "property": "spontaneous polarisation and its reversal", "method": {"name": "r²SCAN, with a search for a non-polar structure from which the Berry phase could be followed, at 0 K", "program": "The DFT code, with our own scripts for that search", "known_error": "In our tests on eight crystals a second program repeated the reference's energy within about 4 meV per atom, but those references all had sound paths to their crystals, and lay less than 200 meV per atom above them."}, "notes": ["The reference was relaxed with its symmetry held, and is given with its own axes, origin and order of sites.", "The search went on to far references, which take a large shear, or a shift of over 1.2 Å for some atom or 0.56 Å as a root mean square.", "Of six far references that were found, DFT was given only the two that a learned potential, PET-OMat, chose after relaxing each itself. No value here is the potential's.", "The values leave out spin–orbit coupling.", "The remaining notes are on the crystal's structure and ground state.", "r²SCAN puts Cu's and Ag's filled d levels too high, so such a compound's gap is typically 0.8 to 1.5 eV too narrow, and can close."], "caution": "Some of these results are doubtful; see the notes after them.", "structure": {"cell": {"a": 10.342, "b": 11.291, "c": 7.426, "beta": 127.8}, "sites": [["Ag", "2a", 0, 0, 0], ["Ag", "2b", 0, 0.4382, 0.5], ["Mo", "2a", 0, 0.5311, 0], ["Mo", "4c", 0.2258, 0.6935, 0.4706], ["Te", "2b", 0, 0.942, 0.5], ["Te", "4c", 0.2256, 0.7764, 1.0007], ["O", "4c", 0.0297, 0.6843, 0.8385], ["O", "4c", 0.0547, 0.4366, 0.8721], ["O", "4c", 0.0649, 0.2036, 0.3521], ["O", "4c", 0.1077, 0.9186, 0.8387], ["O", "4c", 0.161, 0.8304, 0.5577], ["O", "4c", 0.1973, 0.5911, 0.6166], ["O", "4c", 0.2141, 0.5794, 0.2598], ["O", "4c", 0.2323, 0.8232, 0.246]], "relaxed_in": "r²SCAN", "starting_structure": "a measured one from the Crystallography Open Database"}, "values": {"spontaneous_polarisation_μC_per_cm2": null, "switching_barrier_upper_bound_meV_per_atom": null, "polar_well_depth_upper_bound_meV_per_atom": null, "ideal_switching_field_upper_bound_MV_per_cm": null, "reference_energy_above_the_crystal_meV_per_atom": 430, "reference_structure": {"space_group": "C2/m", "cell": {"a": 10.247, "b": 11.376, "c": 7.134, "beta": 131.76}, "sites": [["Ag", "2a", 0, 0, 0], ["Ag", "2d", 0, 0.5, 0.5], ["Mo", "2b", 0, 0.5, 0], ["Mo", "4e", 0.25, 0.25, 0], ["Te", "2c", 0, 0, 0.5], ["Te", "4f", 0.25, 0.25, 0.5], ["O", "4i", 0.0987, 0, 0.3526], ["O", "4i", 0.4227, 0, 0.6897], ["O", "8j", 0.012, 0.2249, 0.7191], ["O", "8j", 0.1861, 0.3813, 0.1119], ["O", "8j", 0.2385, 0.1578, 0.2145]]}}, "ground_state": {"method": "r²SCAN", "program": "dft", "energy_above_hull_meV_per_atom": 8, "magnetic_order": "none"}, "notes_on_the_results": {"notes": ["No polarisation or barrier is given. The reference is a non-polar structure halfway to the reversed crystal, but it has no gap, or one under 0.15 eV, in r²SCAN (whose gaps are usually too narrow). Each atom is taken straight to a nearby place of its kind in the reversed copy, so routes on which a group turns far, and most on which layers slide, aren't tried.", "The reference lies so high that it says little of how firmly the crystal is polar, and no depth is given for the polar well.", "A far one, in space group C2/m, lies 325 meV per atom above the crystal. It gives no polarisation, since it has no gap, or one under 0.15 eV, in r²SCAN (whose gaps are usually too narrow).", "A far one, in space group C2/m, lies 502 meV per atom above the crystal. It gives no polarisation, since it has no gap, or one under 0.15 eV, in r²SCAN (whose gaps are usually too narrow)."]}, "run_times": {"this_property": ["r²SCAN relaxation, 11 runs (24 atoms): from 14 s (128 k-points, 3 steps) to 41 s (320 k-points, 5 steps) on 16 vCPUs (AMD EPYC), summing to 4.5 min.", "The learned potential PET-OMat, screening of polarisation-switching paths (24 atoms, 6 paths): 75 s on 4 vCPUs (AMD EPYC).", "Together these used 76 vCPU-minutes."]}}